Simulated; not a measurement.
{"formula": "ZrNiCuIn", "space_group": "F-43m", "property": "plasma frequency and Fermi velocity", "method": {"name": "r²SCAN", "program": "The DFT code and BoltzTraP2 26.3.1", "known_error": "In our tests on 28 metals, its plasma frequencies missed the measured ones by 13% in the median and were mostly too high, most of all in the magnets Fe and FeSn, at 1.7 and 2.6 times the measured."}, "notes": ["BoltzTraP2 interpolated the bands from 120 irreducible k-points. The sums over the Fermi surface are at 300 K, without spin–orbit coupling. The plasma frequency is Drude's, unscreened. All electrons are taken to have one mean free path λ, which isn't calculated. Correlations that make electrons heavier are left out."], "structure": {"cell": {"a": 6.322}, "sites": [["Zr", "4a", 0, 0, 0], ["Ni", "4c", 0.25, 0.25, 0.25], ["Cu", "4d", 0.75, 0.75, 0.75], ["In", "4b", 0.5, 0.5, 0.5]], "relaxed_in": "r²SCAN", "starting_structure": "a calculated one from the Open Quantum Materials Database"}, "values": {"plasma_frequency_eV": 3.49, "rms_fermi_velocity_1e5_m_per_s": 4.4, "resistivity_times_mean_free_path_1e-16_ohm_m2": 18.2}, "ground_state": {"method": "r²SCAN", "program": "dft", "energy_above_hull_meV_per_atom": 0, "magnetic_order": "none"}, "notes_on_the_results": {"notes": ["On their own k-mesh, these sums have 0.38 states per eV and atom at the Fermi level."]}, "run_times": {"this_property": ["r²SCAN single point with band energies, 3 runs (4 atoms, 9×9×9 k-mesh): from 7 s (bands at 120 k-points) to 18 s (bands at 320 k-points) on 4 vCPUs (AMD EPYC), summing to 33 s.", "BoltzTraP2, band interpolation and Boltzmann transport, 2 runs (4 atoms, 3 bands): 6 s (56 irreducible k-points) and 7 s (120 irreducible k-points) on 4 vCPUs (AMD EPYC).", "Together these used 3.1 vCPU-minutes."]}}